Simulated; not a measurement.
{"formula": "C7H6CuIN4", "space_group": "C2", "property": "relaxed structure and formation energy", "method": {"name": "r²SCAN+rVV10", "program": "dft", "known_error": "On molecular and organic crystals with hydrogen in our tests, none with a Hubbard U, it put 14 formation energies 0.1 eV per atom below their measured enthalpies, and made volumes 5% too small, on average. Its competing phases and elements may have used any of our builds. Put on one zero, their energies agreed within 0.13 meV per atom in nine of ten, but about one magnetic run in fifty ended in another state."}, "notes": ["The values with spin–orbit coupling rest on a further run, with no atom moved. All the others leave it out.", "The hull is built from a list of measured and predicted phases of these elements, in the same method. Most of those were relaxed by a learned potential and then loosely by DFT, which in a few left the potential's cell as it was.", "In our tests the cohesive energies of 22 transition metals missed by 0.4 eV per atom on average, and a compound carries its elements' errors in proportion.", "The formation energy leaves out zero-point energy, which matters with so much hydrogen.", "An organic compound can lie far above the hull and still keep, since its bonds change only over high barriers.", "The groups are judged by their atoms' distances, and leave out bonds to metals.", "A label such as Cu1 counts that element's sites, in the structure's order.", "The formation energy is relative to fcc Cu, graphite, N₂ molecules, H₂ molecules and solid I₂.", "Our list of phases has no other structure of this formula, so none was compared.", "r²SCAN binds monovalent Cu in halides too weakly against divalent Cu and the metal, by 0.3 to 0.5 eV for each Cu atom in our tests against measurement. So it makes the real CuCl, CuBr and CuI unstable, and halides with less Cu too stable.", "r²SCAN+rVV10 puts Cu's and Ag's filled d levels too high, so such a compound's gap is typically 0.6 to 1.1 eV too narrow, and can close."], "structure": {"cell": {"a": 20.887, "b": 6.067, "c": 7.303, "beta": 102.88}, "sites": [["Cu", "2a", 0, 0.003, 0], ["Cu", "2b", 0, 0.0844, 0.5], ["C", "4c", 0.0914, 0.4257, 0.4123], ["C", "4c", 0.0981, 0.3479, 0.1276], ["C", "4c", 0.1641, 0.8518, 0.3756], ["C", "4c", 0.1664, 0.6623, 0.2712], ["C", "4c", 0.2105, 0.013, 0.3671], ["C", "4c", 0.2446, 0.4789, 0.7446], ["C", "4c", 0.2472, 0.2813, 0.8425], ["N", "4c", 0.0542, 0.253, 0.3587], ["N", "4c", 0.0581, 0.2051, 0.1765], ["N", "4c", 0.1203, 0.4902, 0.2714], ["N", "4c", 0.2092, 0.623, 0.1657], ["H", "4c", 0.0978, 0.5074, 0.5465], ["H", "4c", 0.1109, 0.3575, -0.007], ["H", "4c", 0.1268, 0.8747, 0.4561], ["H", "4c", 0.2107, 0.1649, 0.4454], ["H", "4c", 0.2086, 0.6034, 0.7584], ["H", "4c", 0.2133, 0.2481, 0.932], ["I", "4c", 0.0655, 0.8283, 0.7791]], "relaxed_in": "r²SCAN+rVV10", "before_relaxation": {"source": "a measured one from the Crystallography Open Database", "space_group": "C2", "cell": {"a": 21.099, "b": 6.142, "c": 7.414, "beta": 101.88}, "sites": [["Cu", "2a", 0, 0, 0], ["Cu", "2b", 0, 0.0764, 0.5], ["C", "4c", 0.0899, 0.4286, 0.4079], ["C", "4c", 0.0967, 0.3565, 0.1276], ["C", "4c", 0.1635, 0.8513, 0.3726], ["C", "4c", 0.1655, 0.6653, 0.2695], ["C", "4c", 0.2103, 0.0078, 0.3657], ["C", "4c", 0.2451, 0.4722, 0.7444], ["C", "4c", 0.248, 0.2776, 0.8407], ["N", "4c", 0.0535, 0.2604, 0.3569], ["N", "4c", 0.0575, 0.2141, 0.1754], ["N", "4c", 0.1192, 0.4946, 0.2701], ["N", "4c", 0.2081, 0.623, 0.1656], ["H", "4c", 0.0955, 0.4962, 0.5253], ["H", "4c", 0.108, 0.363, 0.0102], ["H", "4c", 0.1316, 0.8711, 0.4447], ["H", "4c", 0.2117, 0.1379, 0.4356], ["H", "4c", 0.2132, 0.5785, 0.7537], ["H", "4c", 0.2171, 0.2531, 0.9152], ["I", "4c", 0.0655, 0.8314, 0.7769]]}}, "values": {"formation_energy_eV_per_atom": 0.022, "energy_above_hull_meV_per_atom": 243, "cohesive_energy_eV_per_atom": 4.86, "band_gap_eV": 1.67, "gap_is_direct": false, "least_direct_gap_eV": 1.75, "density_g_per_cm3": 2.48, "volume_Å3_per_atom": 11.87, "magnetic_order": "none", "formation_energy_with_spin_orbit_eV_per_atom": 0.024, "band_gap_with_spin_orbit_eV": 1.64, "least_direct_gap_with_spin_orbit_eV": 1.72, "covalent_groups_of_non_metals_per_formula_unit": {"C7H6N4": 1}, "dimensions_of_bonding": 1, "is_polar": true, "nearest_neighbours_Å": {"C–H": 1.08, "C–N": 1.31, "Cu–N": 1.98, "Cu–I": 2.57}, "neighbours": {"Cu1 and Cu2": "2 N at 1.98 Å (104 to 118° apart) and 2 I at 2.57 to 2.68 Å [CuN₂I₂ tetrahedron, angles 99 to 131°]", "C1 and C2": "1 H at 1.08 Å and 2 N at 1.31 to 1.36 Å (N–C–N 110°)", "C3, C5 and C6": "1 H at 1.08 Å and 2 C at 1.39 Å (C–C–C 117 to 119°)", "C4": "2 N at 1.33 and 1.42 Å and 1 C at 1.39 Å", "C7": "1 H at 1.08 Å, 1 N at 1.33 Å and 1 C at 1.39 Å (N–C–C 123°)", "N1 and N2": "1 C at 1.31 Å, 1 N at 1.38 Å (C–N–N 107 to 108°) and 1 Cu at 1.98 Å", "N3": "3 C (2 at 1.36 and 1 at 1.42 Å)", "N4": "2 C at 1.33 Å (117° apart)", "H1, H2, H3, H4, H5 and H6": "1 C at 1.08 Å", "I": "2 Cu at 2.57 and 2.68 Å (89° apart)"}, "shortest_distances_of_other_pairs_Å": {"Cu–C": 2.93, "Cu–Cu": 3.68}, "lowest_mixture_of_other_formulas": [{"formula": "NH4I", "space_group": "P4/nmm", "share_of_atoms": 0.316, "formation_energy_eV_per_atom": -0.499, "structure_is_from": "the Materials Project"}, {"formula": "C", "share_of_atoms": 0.316}, {"formula": "C3H6N6", "space_group": "P2_1/c", "share_of_atoms": 0.263, "formation_energy_eV_per_atom": -0.23}, {"formula": "N2", "space_group": "P4_2/mnm", "share_of_atoms": 0.053, "formation_energy_eV_per_atom": -0.047, "structure_is_from": "the Materials Project"}, {"formula": "Cu", "share_of_atoms": 0.053}], "energy_above_that_mixture_meV_per_atom": 243}, "measured": ["Measured at 200 K: a = 21.099 Å, b = 6.142 Å, c = 7.414 Å and β = 101.88° (Yang et al., New Journal of Chemistry, 2024; COD 7063214). The relaxed volume is 4.0% smaller. In the measured cell, the relaxed fractional coordinates put every atom but H within 0.06 Å of its measured place, and every H within 0.20 Å. A measured place of H is often rough, above all where it was found with X-rays, which hardly see H and put it too near the atom that it is bonded to.", "Measured: volume 12.37 Å³/atom (200 K, diffraction)."], "notes_on_the_results": {"notes": ["DFT reaches this structure both by itself and after a learned potential has taken the relaxation's first steps. No distortion of lower symmetry was looked for, except any that an order of spins or orbitals brings, so the crystal may be unstable against one.", "Through its 2 N and 2 I, each Cu shares corners with 2 Cu (Cu–I–Cu 89°). That count leaves out C.", "The strongest bonds, judged by their lengths, form chains, and the shortest contact between those is H–H at 2.38 Å. Between atoms other than H it is C–N at 3.19 Å.", "No moments survive from a start with parallel spins.", "The band gap is indirect, from Γ to the zone-boundary point k = (0.5, 0.5, −0.5). The least direct gap lies at the zone-boundary point k = (0.5, 0.5, 0). Here k is in the reciprocal axes of the conventional cell."]}, "run_times": {"relaxation_and_ground_state": ["The learned potential PET-MAD, first guess at the structure, which DFT may not use (38 atoms): 28 s on 4 vCPUs (AMD EPYC).", "r²SCAN+rVV10 single point, 2 runs (38 atoms, 24 k-points, spin-polarised): 15 to 17 s each on 16 vCPUs (AMD EPYC).", "r²SCAN+rVV10 single point (38 atoms, 15 k-points): 20 s on 4 vCPUs (AMD EPYC).", "r²SCAN+rVV10 relaxation, 4 runs (38 atoms): from 26 s (15 k-points, 7 steps) to 32 s (24 k-points, 12 steps) on 16 vCPUs (AMD EPYC), summing to 1.9 min.", "r²SCAN+rVV10 single point with band energies, 2 runs (38 atoms, 24 k-points): 24 s (bands at 41 k-points) and 31 s (bands at 56 k-points) on 16 vCPUs (AMD EPYC).", "r²SCAN+rVV10+SOC single point with band energies (38 atoms, 15 k-points, bands at 10 k-points): 23 s on 16 vCPUs (AMD EPYC).", "Together these used 63 vCPU-minutes."]}}